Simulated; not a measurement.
{"formula": "MoMn2Ni9", "space_group": "P4/mmm", "property": "magnetic moments under pressure", "method": {"name": "r²SCAN, from cells of slightly less and more volume with the shape and atoms relaxed, at 0 K", "program": "dft", "known_error": "In our tests of r²SCAN on three strongly magnetic metals, the net moment's fall with pressure was within 12% of the measured one in two of them, but three times too small in YFe₂, and in 29 crystals whose d ln m/d ln V was 1 or more, another meta-GGA found no magnetic order in half, and typically differed by a factor of two in the rest."}, "notes": ["The remaining notes are on the crystal's structure and ground state.", "r²SCAN can give a metal moments that are too large, or that the real one lacks, and can choose the wrong order."], "caution": "The crystal's structure or ground state is in some doubt; see the notes after the results.", "structure": {"cell": {"a": 3.564, "c": 10.731}, "sites": [["Mo", "1a", 0, 0, 0], ["Mn", "2g", 0, 0, 0.3376], ["Ni", "1c", 0.5, 0.5, 0], ["Ni", "2e", 0, 0.5, 0.5], ["Ni", "2h", 0.5, 0.5, 0.3328], ["Ni", "4i", 0, 0.5, 0.1665]], "relaxed_in": "r²SCAN", "starting_structure": "a calculated one from the Alexandria database"}, "values": {"log_moment_slope_with_log_volume": 0.58, "hydrostatic_bulk_modulus_GPa": 205}, "ground_state": {"method": "r²SCAN", "program": "dft", "energy_above_hull_meV_per_atom": 21, "magnetic_order": "antiferromagnetic", "kind_of_order_is_decided_in_this_method": false}, "notes_on_the_results": {"notes": ["With 2% less and more volume (steps of 0.02 in ln V), and the shape and atoms relaxed, in the same magnetic order, the pressure changes by +4.30 and −3.90 GPa, which is a bulk modulus of 205 GPa. Each 1% of volume changes a by 0.33% and c by 0.34%.", "The integral of the spin density's size, which is 1.12 μB per atom, changes by −1.16% when squeezed and by +1.14% when stretched, so d ln m/d ln V is 0.58.", "The remaining notes are on the crystal's structure and ground state.", "The magnetic order is undecided, since the lowest states are too close to rank with confidence."]}, "run_times": {"this_property": ["r²SCAN relaxation in a fixed cell, 7 runs (24 atoms, 392 k-points, spin-polarised): from 35 s (2 steps) to 3.3 min (4 steps) on 16 vCPUs, summing to 13 min."]}}